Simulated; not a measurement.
{"formula": "HfTiCu4", "space_group": "Cmmm", "property": "relaxed structure and formation energy", "method": {"name": "r²SCAN", "program": "dft", "known_error": "On alloys and other crystals with few anions or none in our tests, it missed measured formation enthalpies by 0.05 eV per atom and volumes by 1.5% on average. Its competing phases and elements may have used any of our builds. Put on one zero, their energies agreed within 0.13 meV per atom in nine of ten, but about one magnetic run in fifty ended in another state."}, "notes": ["A learned potential took the relaxation's first steps, and DFT finished it. No distortion of lower symmetry was looked for, except any that an order of spins or orbitals brings, so the crystal may be unstable against one.", "The values with spin–orbit coupling rest on a further run, with no atom moved and the spins started along c. All the others leave it out.", "The hull is built from a list of measured and predicted phases of these elements, in the same method. Most of those were relaxed by a learned potential and then loosely by DFT, which in a few left the potential's cell as it was.", "In our tests the cohesive energies of 22 transition metals missed by 0.4 eV per atom on average, and a compound carries its elements' errors in proportion.", "The states at the Fermi level are averaged over about 0.1 eV.", "A label such as Cu1 counts that element's sites, in the structure's order.", "The formation energy is relative to hcp Hf, ω-Ti (lower in r²SCAN than its usual form) and fcc Cu.", "Our list of phases has no other structure of this formula, so none was compared.", "r²SCAN can give a metal moments that are too large, or that the real one lacks, and can choose the wrong order."], "values": {"formation_energy_eV_per_atom": -0.119, "energy_above_hull_meV_per_atom": 43, "cohesive_energy_eV_per_atom": 4.56, "band_gap_eV": 0.0, "states_at_fermi_level_per_eV_per_atom": 0.27, "unenhanced_sommerfeld_coefficient_mJ_per_K2_per_mol_of_atoms": 0.63, "density_g_per_cm3": 9.45, "volume_Å3_per_atom": 14.07, "magnetic_order": "antiferromagnetic", "kind_of_order_is_decided_in_this_method": true, "net_moment_μB_per_formula_unit": 0.0, "formation_energy_with_spin_orbit_eV_per_atom": -0.12, "band_gap_with_spin_orbit_eV": 0.0, "states_at_fermi_level_with_spin_orbit_per_eV_per_atom": 0.27, "dimensions_of_bonding": 3, "is_polar": false, "nearest_neighbours_Å": {"Cu–Cu": 2.54, "Ti–Cu": 2.65, "Hf–Cu": 2.68}, "neighbours": {"Hf": "10 Cu (4 at 2.68 and 6 at 2.70 Å) and 4 Ti at 3.20 Å", "Ti": "10 Cu (2 at 2.65, 4 at 2.67 and 4 at 2.71 Å) and 4 Hf at 3.20 Å", "Cu1": "5 Cu (2 at 2.56, 2 at 2.59 and 1 at 2.87 Å), 2 Ti at 2.67 Å and 3 Hf (2 at 2.68 and 1 at 2.70 Å)", "Cu2": "5 Cu (2 at 2.54, 2 at 2.56 and 1 at 2.97 Å), 3 Ti (1 at 2.65 and 2 at 2.71 Å) and 2 Hf at 2.70 Å"}, "lowest_mixture_of_other_formulas": [{"formula": "Hf2Cu7", "space_group": "C2/m", "share_of_atoms": 0.569, "formation_energy_eV_per_atom": -0.168, "structure_is_by_analogy": true}, {"formula": "TiCu", "space_group": "P4/nmm", "share_of_atoms": 0.333, "formation_energy_eV_per_atom": -0.143, "structure_is_from": "the Materials Project"}, {"formula": "Hf7Cu10", "space_group": "Cmce", "share_of_atoms": 0.098, "formation_energy_eV_per_atom": -0.19, "structure_is_from": "the Materials Project"}], "energy_above_that_mixture_meV_per_atom": 43}, "structure": {"cell": {"a": 4.527, "b": 8.26, "c": 4.516}, "sites": [["Hf", "2a", 0, 0, 0], ["Ti", "2c", 0.5, 0, 0.5], ["Cu", "4i", 0, 0.3264, 0], ["Cu", "4j", 0, 0.1796, 0.5]], "relaxed_in": "r²SCAN", "before_relaxation": {"source": "a calculated one from the Alexandria database", "space_group": "Cmmm", "cell": {"a": 4.58, "b": 8.279, "c": 4.568}, "sites": [["Hf", "2a", 0, 0, 0], ["Ti", "2c", 0.5, 0, 0.5], ["Cu", "4i", 0, 0.3277, 0], ["Cu", "4j", 0, 0.1781, 0.5]]}}, "notes_on_the_results": {"notes": ["Its electrons could fill whole bands, but these overlap the next by at least 0.85 eV."]}, "run_times": {"relaxation_and_ground_state": ["The learned potential PET-MAD, first guess at the structure, which DFT may not use (6 atoms): 13 s on 4 vCPUs (AMD EPYC).", "r²SCAN single point, 5 runs (6 atoms): from 9 s (5×5×5 k-mesh, spin-polarised) to 37 s (1,024 k-points, spin-polarised) on 4 vCPUs (AMD EPYC), summing to 87 s.", "r²SCAN single point, 6 runs (12 atoms, spin-polarised): from 10 s (280 k-points, light settings) to 19 s (512 k-points) on 16 vCPUs (AMD EPYC), summing to 82 s.", "r²SCAN relaxation (6 atoms, 448 k-points, spin-polarised, 5 steps): 12 s on 16 vCPUs (AMD EPYC).", "r²SCAN single point with band energies (12 atoms, 512 k-points, bands at 240 k-points, spin-polarised): 37 s on 16 vCPUs (AMD EPYC).", "r²SCAN single point with density of states (12 atoms, 120 k-points, 960-point k-mesh for the density of states, spin-polarised): 21 s on 16 vCPUs (AMD EPYC).", "r²SCAN+SOC single point with density of states (12 atoms, 120 k-points, 960-point k-mesh for the density of states): 83 s on 16 vCPUs (AMD EPYC).", "Together these used 69 vCPU-minutes."]}}